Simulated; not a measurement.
{"formula": "Y5RhIr4", "space_group": "P4/mmm", "property": "electric field gradients and quadrupole couplings", "method": {"name": "r²SCAN", "program": "dft", "known_error": "These runs use the DFT code's usual PAW data, as the ground state did."}, "notes": ["The gradients are for atoms at rest. Vzz is the tensor's principal value of largest size. A coupling is the size of eQVzz/h, for the isotope's tabulated quadrupole moment Q (Stone, IAEA, INDC(NDS)-0833, 2021). A site's number counts its element's sites in the structure's order.", "Spin–orbit coupling is left out, which can move the gradients at and beside Ir. In our tests it moved some heavy elements' by next to nothing, and Bi's in Bi₂Se₃ by over half.", "The gradients are those of the magnetic state, whose order, uneven filling of the orbitals or slight distortion can give a site a gradient or an asymmetry that the structure's symmetry forbids. Where it makes a site's atoms differ, the largest is given. An NQR line leaves out the hyperfine field of that order, which would split it."], "caution": "Some of these results are doubtful; see the notes after them.", "structure": {"cell": {"a": 3.432, "c": 16.941}, "sites": [["Y", "1a", 0, 0, 0], ["Y", "2g", 0, 0, 0.2001], ["Y", "2g", 0, 0, 0.3996], ["Rh", "1d", 0.5, 0.5, 0.5], ["Ir", "2h", 0.5, 0.5, 0.1001], ["Ir", "2h", 0.5, 0.5, 0.3012]], "relaxed_in": "r²SCAN", "starting_structure": "a calculated one from the Alexandria database"}, "values": {"sites": {"Y1": {"Vzz_1e21_V_per_m2": 0.82, "asymmetry": 0.0}, "Y2": {"Vzz_1e21_V_per_m2": 0.77, "asymmetry": 0.0}, "Y3": {"Vzz_1e21_V_per_m2": 1.09, "asymmetry": 0.0}, "Rh": {"Vzz_1e21_V_per_m2": -1.65, "asymmetry": 0.0}, "Ir1": {"Vzz_1e21_V_per_m2": -2.74, "asymmetry": 0.0, "Vzz_axis": "along c", "isotope": "191Ir", "quadrupole_coupling_size_MHz": 54.1, "highest_NQR_line_MHz": 27.0}, "Ir2": {"Vzz_1e21_V_per_m2": -2.7, "asymmetry": 0.0, "Vzz_axis": "along c", "isotope": "191Ir", "quadrupole_coupling_size_MHz": 53.2, "highest_NQR_line_MHz": 26.6}}}, "ground_state": {"method": "r²SCAN", "program": "dft", "energy_above_hull_meV_per_atom": 6, "magnetic_order": "antiferromagnetic", "kind_of_order_is_decided_in_this_method": false}, "notes_on_the_results": {"notes": ["At Ir1, a coarser mesh of k-points changes the gradient by 7%.", "At Ir2, a coarser mesh of k-points changes the gradient by 11%.", "By Löwdin's projections in the DFT code, Ir1's d orbitals hold 8.14 electrons, and dxy + dx²−y² − (dxz + dyz)/2 − dz² is 0.00, with z along the axis of Vzz; Ir2's d orbitals hold 8.13 electrons, and dxy + dx²−y² − (dxz + dyz)/2 − dz² is +0.01, with z along the axis of Vzz. These counts move charge from anions to cations, so they compare only between sites with like neighbours, and to about 0.03 electron. A positive imbalance makes Vzz more positive, but uneven p orbitals, which aren't counted, often outweigh it.", "The gradient at Ir1 and Ir2 is less sure than the known error says.", "At Y1, Y2, Y3 and Rh, a coarser mesh of k-points may change the gradient by up to a quarter, or by 0.04 × 10²¹ V/m² where it is small.", "The remaining notes are on the crystal's structure and ground state.", "The magnetic order is undecided, since the lowest states are too close to rank with confidence. DFT often gives a metal weak moments that the real one lacks, so this one's may not be real.", "The ground state leaves out spin–orbit coupling, which would change its few states at the Fermi level."]}, "run_times": {"this_property": ["r²SCAN single point with electric field gradients (20 atoms, 484 k-points, spin-polarised): 2.0 min on 16 vCPUs (AMD EPYC).", "r²SCAN single point with electric field gradients on a coarser k-mesh as a check (20 atoms, 200 k-points, spin-polarised): 9.0 min on 4 vCPUs (Intel Xeon).", "r²SCAN single point (20 atoms, 200 k-points, spin-polarised): 52 s on 16 vCPUs (AMD EPYC).", "Together these used 81 vCPU-minutes."]}}